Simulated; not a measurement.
{"formula": "TiMnSn", "space_group": "P6_3/mmc", "property": "Mössbauer parameters", "of": {"nucleus": "119Sn"}, "method": {"name": "r²SCAN", "program": "dft", "known_error": "In our tests its isomer shifts missed 27 measured ones by 0.12 mm/s on average, and its splittings were typically a quarter off, and too large for tin(II)."}, "notes": ["The parameters are for atoms at rest. Velocities are for the γ ray of 23.87 keV. The splitting has the sign of eQVzz, for the excited level's tabulated quadrupole moment Q of −132 mb (Stone, IAEA, INDC(NDS)-0833, 2021).", "The hyperfine field rests on the calculated magnetic order, leaves out its orbital and dipolar parts, and isn't given as a value. At Sb in Pd₂MnSb it was 15% too large (Phys. Rev. C 13, OSTI 7362589).", "The isomer shift is against CaSnO₃ or SnO₂, from the density at the nucleus by a straight line that is fitted to the measured shifts of 27 sites. How well it ranks similar crystals hasn't been tested.", "Spin–orbit coupling is left out, which can move the gradients at and beside Sn. In our tests it moved some heavy elements' by next to nothing, and Bi's in Bi₂Se₃ by over half.", "The gradients are those of the magnetic state, whose order, uneven filling of the orbitals or slight distortion can give a site a gradient or an asymmetry that the structure's symmetry forbids.", "The remaining notes are on the crystal's structure and ground state.", "r²SCAN can give a metal moments that are too large, or that the real one lacks, and can choose the wrong order.", "r²SCAN's large moments on Mn made several metals' volumes over 5% too large in our tests."], "structure": {"cell": {"a": 4.601, "c": 5.775}, "sites": [["Ti", "2a", 0, 0, 0], ["Mn", "2c", "1/3", "2/3", 0.25], ["Sn", "2d", "1/3", "2/3", 0.75]], "relaxed_in": "r²SCAN", "starting_structure": "a calculated one from the Alexandria database"}, "values": {"sites": {"Sn": {"isomer_shift_mm_per_s": 1.58, "quadrupole_splitting_mm_per_s": -0.9, "Vzz_1e21_V_per_m2": 10.8, "asymmetry": 0, "Vzz_axis": "along c (towards a neighbouring Mn)", "contact_hyperfine_field_T": null}}}, "ground_state": {"method": "r²SCAN", "program": "dft", "energy_above_hull_meV_per_atom": 0, "magnetic_order": "ferrimagnetic"}, "notes_on_the_results": {"notes": ["At Sn the calculation gives a contact hyperfine field of +17.2 T, counted as positive along the crystal's net spin moment.", "By Löwdin's projections, Sn's valence shell holds 1.45 s and 3.47 p electrons, of which the p orbital along the axis of Vzz holds 1.10 electrons, and the two across it 1.19 each on average. These counts move charge from anions to cations, so they compare only between sites with like neighbours, and to about 0.03 electron. In our tests an imbalance of under 0.2 electron followed the gradient poorly. In a few test crystals an s electron was worth about +3.6 mm/s of shift, and a p electron −0.4."]}, "run_times": {"this_property": ["r²SCAN single point with electric field gradients, 2 runs (6 atoms, spin-polarised): 27 s (2,156 k-points) and 70 s (4,536 k-points) on 16 vCPUs (Intel Xeon).", "r²SCAN single point (6 atoms, 1,089 k-points, spin-polarised): 72 s on 4 vCPUs (Intel Xeon).", "Together these used 31 vCPU-minutes."]}}